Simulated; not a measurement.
{"formula": "TlAgTiF6", "space_group": "P3", "property": "Bader charges", "method": {"name": "r²SCAN, with Bader's analysis of the density", "program": "our DFT code", "known_error": "In our tests on over 100 crystals, our DFT code's and VASP's mean charges of an element differed by 0.01 e in the median, and by about 0.3 e at most, in perchlorates, where our DFT code's match a calculation with all the electrons."}, "notes": ["A Bader charge is not an oxidation state: in a salt it's usually smaller, and in an alloy it also counts how the atoms share the space.", "Our own script averages the atoms' charges, and gives any maximum of the density on a bond between two like atoms of a non-metal or metalloid to those atoms.", "The values leave out spin–orbit coupling.", "The remaining notes are on the crystal's structure and ground state.", "r²SCAN puts Cu's and Ag's filled d levels too high, so such a compound's gap is typically 1 to 2 eV too narrow, and can close.", "With spin–orbit coupling a gap in r²SCAN is usually too narrow, so it needn't be nearer the real one than the gap without."], "values": {"mean_charges_e": {"Tl": 0.94, "Ag": 0.82, "Ti": 2.53, "F": -0.71}, "mean_basin_volumes_Å3": {"Tl": 28.3, "Ag": 21.6, "Ti": 6.5, "F": 14.9}}, "structure": {"cell": {"a": 5.771, "c": 5.048}, "sites": [["Tl", "1a", 0, 0, 0], ["Ag", "1b", "1/3", "2/3", 0.4613], ["Ti", "1c", "2/3", "1/3", 0.6073], ["F", "3d", 0.3711, 0.2671, 0.3932], ["F", "3d", 0.4694, 0.0293, 0.8154]], "relaxed_in": "r²SCAN", "starting_structure": "a calculated one from the Alexandria database"}, "ground_state": {"method": "r²SCAN", "program": "our DFT code", "energy_above_hull_meV_per_atom": 26, "magnetic_order": "none"}, "notes_on_the_results": {"notes": ["The remaining notes are on the crystal's structure and ground state.", "The crystal's relaxation began in space group P1 with 9 atoms in the primitive cell, and ended within 0.03 Å of the higher symmetry of space group P3."]}, "run_times": {"this_property": ["Our DFT code, r²SCAN single point with Bader charges (9 atoms, 288 k-points): 6 s on 16 vCPUs (AMD EPYC)."]}}